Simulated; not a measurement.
{"formula": "Hf4FeCu", "space_group": "P4/mmm", "property": "Bader charges", "method": {"name": "r²SCAN, with Bader's analysis of the density", "program": "our DFT code", "known_error": "In our tests on over 100 crystals, our DFT code's and VASP's mean charges of an element differed by 0.01 e in the median, and by about 0.3 e at most, in perchlorates, where our DFT code's match a calculation with all the electrons."}, "notes": ["Sites are numbered by element in the order of the structure's list, and are given only where an element's atoms differ by 0.05 e or more.", "A Bader charge is not an oxidation state: in a salt it's usually smaller, and in an alloy it also counts how the atoms share the space.", "Our own script averages the atoms' charges, and gives any maximum of the density on a bond between two like atoms of a non-metal or metalloid to those atoms.", "Electrons between the atoms, as in an electride, count as an atom's unless the density has a maximum there.", "The values leave out spin–orbit coupling.", "The remaining notes are on the crystal's structure and ground state.", "r²SCAN puts the magnetic metals Cr, Fe and Co too low in energy beside many of their compounds, so one that has been made can seem unstable, most of all where that element is among its competing phases.", "r²SCAN can give a metal moments that are too large, or that the real one lacks, and can choose the wrong order."], "caution": "The crystal's structure or ground state is in some doubt; see the notes after the results.", "structure": {"cell": {"a": 3.179, "c": 10.767}, "sites": [["Hf", "2g", 0, 0, 0.3401], ["Hf", "2h", 0.5, 0.5, 0.144], ["Fe", "1a", 0, 0, 0], ["Cu", "1d", 0.5, 0.5, 0.5]], "relaxed_in": "r²SCAN", "starting_structure": "a calculated one from the Alexandria database"}, "values": {"mean_charges_e": {"Hf": 0.63, "Fe": -1.34, "Cu": -1.18}, "charges_of_unlike_sites_e": {"Hf1": 0.45, "Hf2": 0.8}, "mean_basin_volumes_Å3": {"Hf": 18.0, "Fe": 18.0, "Cu": 18.7}}, "ground_state": {"method": "r²SCAN", "program": "our DFT code", "energy_above_hull_meV_per_atom": 70, "magnetic_order": "antiferromagnetic", "kind_of_order_is_decided_in_this_method": false}, "notes_on_the_results": {"notes": ["The remaining notes are on the crystal's structure and ground state.", "The magnetic order is undecided, since the lowest states are too close to rank with confidence."]}, "run_times": {"this_property": ["Our DFT code, r²SCAN single point with Bader charges (12 atoms, 512 k-points, spin-polarised): 48 s on 16 vCPUs (AMD EPYC)."]}}